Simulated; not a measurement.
{"formula": "LiCr2AsO6", "space_group": "R3", "property": "Bader charges", "method": {"name": "r²SCAN+U (U = 1 eV on Cr), with Bader's analysis of the density", "program": "our DFT code", "known_error": "In our tests on over 100 crystals, our DFT code's and VASP's mean charges of an element differed by 0.01 e in the median, and by about 0.3 e at most, in perchlorates, where our DFT code's match a calculation with all the electrons."}, "notes": ["A Bader charge is not an oxidation state: in a salt it's usually smaller, and in an alloy it also counts how the atoms share the space.", "Our own script averages the atoms' charges, and gives any maximum of the density on a bond between two like atoms of a non-metal or metalloid to those atoms.", "The remaining notes are on the crystal's structure and ground state.", "In our tests on oxides, the gap in r²SCAN with a U missed measured ones by 0.5 eV on average, and was about as often too wide as too narrow.", "r²SCAN+U can choose the wrong magnetic order, or give one to a crystal that really has none."], "values": {"mean_charges_e": {"Li": 0.9, "Cr": 1.89, "As": 2.82, "O": -1.25}, "mean_basin_volumes_Å3": {"Li": 2.9, "Cr": 7.8, "As": 6.0, "O": 11.8}}, "structure": {"cell": {"a": 4.936, "c": 13.543}, "sites": [["Li", "3a", 0, 0, 0], ["Cr", "3a", 0, 0, 0.2145], ["Cr", "3a", 0, 0, 0.7202], ["As", "3a", 0, 0, 0.5247], ["O", "9b", 0.0233, 0.3371, 0.1258], ["O", "9b", 0.0502, 0.6772, 0.282]], "relaxed_in": "r²SCAN+U (U = 1 eV on Cr)", "starting_structure": "a calculated one from the Alexandria database"}, "ground_state": {"method": "r²SCAN+U", "program": "our DFT code", "energy_above_hull_meV_per_atom": 29, "magnetic_order": "ferromagnetic"}, "run_times": {"this_property": ["Our DFT code, r²SCAN+U single point with Bader charges (10 atoms, 432 k-points, spin-polarised): 84 s on 4 vCPUs (Intel Xeon)."]}}